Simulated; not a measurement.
{"formula": "Zr4RuRh3", "space_group": "P4/mmm", "property": "Mössbauer parameters", "of": {"nucleus": "99Ru"}, "method": {"name": "r²SCAN", "program": "dft", "known_error": "In our tests its isomer shifts missed 11 measured ones by 0.06 mm/s on average, of a range of 1.9."}, "notes": ["The parameters are for atoms at rest. Velocities are for the γ ray of 89.4 keV. The coupling is eQVzz, for the excited level's tabulated quadrupole moment Q of +231 mb (Stone, IAEA, INDC(NDS)-0833, 2021).", "The isomer shift is against Ru metal, from the density at the nucleus by a straight line that is fitted to the measured shifts of 11 sites. Four of those are complex ions, which we calculated in salts of our own choice. We haven't compared this nucleus's calculated couplings with measured ones."], "values": {"sites": {"Ru": {"isomer_shift_mm_per_s": -0.04, "quadrupole_coupling_mm_per_s": 0.08, "Vzz_1e21_V_per_m2": 1.06, "asymmetry": 0, "Vzz_axis": "along c"}}}, "structure": {"cell": {"a": 3.274, "c": 13.103}, "sites": [["Zr", "2g", 0, 0, 0.1242], ["Zr", "2g", 0, 0, 0.375], ["Ru", "1c", 0.5, 0.5, 0], ["Rh", "1d", 0.5, 0.5, 0.5], ["Rh", "2h", 0.5, 0.5, 0.2489]], "relaxed_in": "r²SCAN", "starting_structure": "a guess, made by putting other elements into a known structure and scaling its cell"}, "ground_state": {"method": "r²SCAN", "program": "dft", "energy_above_hull_meV_per_atom": 59, "magnetic_order": "none"}, "notes_on_the_results": {"notes": ["By Löwdin's projections, Ru's d orbitals hold 7.44 electrons, and dxy + dx²−y² − (dxz + dyz)/2 − dz² is −0.04, with z along the axis of Vzz. These counts move charge from anions to cations, so they compare only between sites with like neighbours, and to about 0.03 electron. A positive imbalance makes Vzz more positive, but uneven p orbitals, which aren't counted, often outweigh it."]}, "run_times": {"this_property": ["r²SCAN single point with electric field gradients (8 atoms, 2,888 k-points): 16 s on 16 vCPUs (AMD EPYC).", "r²SCAN single point with electric field gradients (8 atoms, 1,350 k-points): 28 s on 4 vCPUs (AMD EPYC).", "r²SCAN single point (8 atoms, 676 k-points): 19 s on 4 vCPUs (AMD EPYC).", "Together these used 7.4 vCPU-minutes."]}}